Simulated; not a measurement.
{"step": "CH2CHO* + O* → CH2CO* + OH*", "face": "Ru(0001)", "about": "Part of a network of reactions for the thermal atomic layer deposition of Ru on itself. The slab was cut from the crystal at rev-vdW-DF2's lattice (a = 2.711, c = 4.276 Å), and is 6.4 Å thick, with its lowest 50% of atoms held. In rev-vdW-DF2's tests of this slab with Cl, CO and an adatom, a finer k-mesh than the energies' moved an energy of adsorption by up to 0.01 eV (0.5%), a wider cell (where the site was the same) by 0.01 eV (0.6%), and more held layers by 0.07 eV (3.3%), where the percentages are of those energies' mean size.", "method": "Plane-wave PAW DFT in our DFT code. rev-vdW-DF2 made the structures and vibrations, from starts that learned potentials proposed, and r²SCAN+rVV10, optB88-vdW and RPBE are single points on those structures. optB88-vdW is close kin to rev-vdW-DF2, so their agreement shows little, and RPBE has no dispersion, so it binds large fragments too weakly. A star marks what is adsorbed. Each fragment is alone in its cell on a clean face, where a film that grows is crowded and rough. Energies are electronic, with no zero-point energy unless they say so. The slab is Ru64, with its lowest 32 atoms held, in a cell of 1.02 nm² by 22.5 Å, with a dipole correction. Its k-mesh is 2×2 shifted for structures and 3×3 shifted for energies, which are extrapolated from a Gaussian smearing of 0.2 eV. Each energy had a search for lower electronic states. rev-vdW-DF2's also tested for a magnet, and the other methods have spin only where it found one. Wavenumbers are with the slab held still, so by the reduced mass the stretch of a bond to one of its atoms is too low, by up to about half where that atom is much the lighter. Reactants and products are each at their lowest found, and apart, from runs that aren't among those timed here. Atoms count as bonded within 1.22 times the sum of their covalent radii plus 0.1 Å, and hollows of different stacking aren't told apart.", "search": "The learned potential PET-MAD began 18 scans and 40 guesses with the bonds half made, and refined the lowest, which it also tried at 24 other places. Another learned potential climbed from 32 copies of the lowest tops. DFT tried 3 of the lowest paths, and a lower one may exist. Moves between sites and conformers are taken to be faster than the step. One calculator jumped between all these structures, which is the likely cause of any warning on its trajectory's energy.", "known_errors": ["Against 15 barriers of small molecules on Ru, Rh, Ir and NiAl, derived from measurements (three are those of functionals that match molecular beams, one of them RPBE), the mean absolute error was 0.41 eV (46% of the mean size) in rev-vdW-DF2, 0.50 (55%) in r²SCAN+rVV10, 0.35 (39%) in optB88-vdW and 0.16 (18%) in RPBE. On average rev-vdW-DF2 put the 7 from the gas 0.56 eV (77%) too low, the 5 splittings on the surface 0.29 eV (31%) too low and the 3 recombinations 0.28 eV (22%) too high. In rev-vdW-DF2, 29 differences between them of over 0.2 eV (0.87 on average) were 58% off, and 86% had the right sign. So rev-vdW-DF2 missed our pass mark (0.2 eV and 25%, with differences under 50% off and 85% right in sign). RPBE met it. Trends between faces are barely tested. No measured case had a halogen, a precursor or a large ligand, or was on Mo or a silicide.", "A random 162 steps were searched again on PET-MAD alone, about three times as hard and from another seed. In rev-vdW-DF2 its top was over 0.1 eV lower (about 14% of a typical barrier) in 24, and that much higher in 11. Only 10 of the lower ones were converged saddles that lead to the products, and those were at most 0.5 eV lower.", "As a test of the program alone, VASP made r²SCAN+rVV10 single points on the same structures for 1099 steps of smaller fragments without spin. Its barriers differed from our DFT code's by a mean 0.004 eV (0.6% of their mean size), and by at most 0.03."], "outcome": "The top is a saddle that was converged on DFT's forces, with a negative curvature along its mode. DFT relaxations from its two sides gave the structures before and after it. Those could stop at 0.05 eV/Å, so either may be a shelf and no true minimum.", "top_above_the_reactants_eV": {"rev-vdW-DF2": 1.39, "r²SCAN+rVV10": 1.47, "optB88-vdW": 1.44, "RPBE": 1.34, "range": "0.13 eV, 9% of their mean size (0.08 eV without RPBE)"}, "reaction_energy_eV": {"rev-vdW-DF2": 0.44, "r²SCAN+rVV10": 0.49, "optB88-vdW": 0.45, "RPBE": 0.34, "range": "0.15 eV, 35% of their mean size (0.05 eV without RPBE)", "signs": "agree"}, "rates": {"about": "By transition-state theory, at kT/h over the highest in free energy of the top and the two sides, with no tunnelling, diffusion or count of equivalent paths. Where two fragments meet, a constant is per site, and is to be multiplied by both coverages. The adsorbate's atoms vibrate harmonically on a rigid slab, with imaginary modes and those under 50 cm⁻¹ raised to that, which understates the entropy of what is loosely bound.", "°C": [200, 300, 400], "forward": {"rev-vdW-DF2_zero_point_change_to_the_top_eV": -0.15, "rev-vdW-DF2_prefactor_over_the_top_at_300_°C_per_s": "1.2e+13", "log10_rate_constant_per_s": {"rev-vdW-DF2": [-0.2, 2.2, 3.9], "r²SCAN+rVV10": [-1.1, 1.4, 3.2], "optB88-vdW": [-0.8, 1.7, 3.5], "RPBE": [0.3, 2.6, 4.2], "range": [1.4, 1.2, 1.0], "range_without_RPBE": [0.9, 0.8, 0.7]}}, "backward": {"rev-vdW-DF2_zero_point_change_to_the_top_eV": -0.11, "rev-vdW-DF2_prefactor_over_the_top_at_300_°C_per_s": "3.3e+12", "log10_rate_constant_per_s": {"rev-vdW-DF2": [3.7, 5.2, 6.3], "r²SCAN+rVV10": [3.3, 4.9, 6.0], "optB88-vdW": [3.2, 4.8, 6.0], "RPBE": [3.2, 4.8, 5.9], "range": [0.5, 0.4, 0.4], "range_without_RPBE": [0.5, 0.4, 0.3]}}}, "in_rev-vdW-DF2": {"apart": {"CH2CHO*": "C to 2 Ru; C to 1 Ru; O to 2 Ru", "O*": "O to 3 Ru", "CH2CO*": "C to 1 Ru; C to 3 Ru; O to 1 Ru", "OH*": "O to 3 Ru"}, "along_the_path": {"before": {"eV_against_the_top_on_the_structures_mesh": -1.25, "parting_C4–H5_Å": 1.11, "forming_H5–O7_Å": 2.67, "bonded": "C to 1 Ru (×2); O to 1 Ru; O to 3 Ru"}, "top": {"eV_against_the_top_on_the_structures_mesh": 0.0, "parting_C4–H5_Å": 1.55, "forming_H5–O7_Å": 1.3, "bonded": "C to 1 Ru; C to 3 Ru; H to 1 Ru; O to 1 Ru; O to 3 Ru"}, "after": {"eV_against_the_top_on_the_structures_mesh": -0.94, "parting_C4–H5_Å": 2.89, "forming_H5–O7_Å": 0.98, "bonded": "C to 1 Ru; C to 3 Ru; O to 1 Ru; O to 3 Ru"}}, "at_the_top": {"bonds_to_the_slab_Å": {"C1–Ru(s)": [2.24], "C4–Ru(s)": [2.22, 2.37, 2.48], "H5–Ru(s)": [1.84], "O6–Ru(s)": [2.07], "O7–Ru(s)": [2.06, 2.07, 2.16]}, "own_bonds_Å": {"C1–H2": 1.09, "C1–H3": 1.09, "C1–C4": 1.43, "C4–O6": 1.31}, "bader_charge_e": -1.23, "bader_charges_e": {"C1": -0.14, "H2": 0.06, "H3": 0.04, "C4": 0.39, "H5": 0.34, "O6": -1.01, "O7": -0.91}, "work_function_eV": {"clean": 5.3, "with_it": 5.11}, "d_band_centre_of_the_bonded_atoms_when_clean_eV": -1.46, "largest_move_of_a_slab_atom_Å": 0.1, "wavenumbers_cm-1": "1521i 119 180 213 303 319 337 350 415 450 557 691 866 883 969 1067 1299 1400 1465 2994 3080", "structure_Å": "C1 0.00 0.00 2.24; H2 -0.75 0.49 2.87; H3 1.04 0.24 2.48; C4 -0.29 -1.32 1.78; H5 0.65 -2.55 1.82; O6 -1.43 -1.92 2.02; O7 0.88 -3.75 1.38; Ru(s) -0.41 0.29 0.05; Ru(s) -1.84 -2.08 0.00; Ru(s) 0.92 -2.04 0.07; Ru(s) -0.51 -4.49 0.06; Ru(s) 2.32 -4.46 0.07"}}, "run_times": ["a search for a fragment's poses with the learned potential PET-MAD (70 atoms): 307 s on 16 vCPUs (Intel Xeon).", "a search for a step's saddles with the learned potential PET-MAD (71 atoms): 2,321 s on 16 vCPUs (AMD EPYC).", "rev-vdW-DF2 search for a saddle and its ends in our DFT code, with the learned potential PET-MAD choosing the steps (71 atoms): 893 s on 16 vCPUs (AMD EPYC).", "rev-vdW-DF2 relaxation of a slab in our DFT code (64 atoms): 29 s on 16 vCPUs (AMD EPYC).", "rev-vdW-DF2 single point on a slab in our DFT code, with a search for lower electronic states, 3 runs (64 to 71 atoms): 16 to 361 s each on 16 vCPUs (AMD EPYC).", "r²SCAN+rVV10 single point on a slab in our DFT code, with a search for lower electronic states, 2 runs (64 to 71 atoms): 130 to 223 s each on 16 vCPUs (AMD EPYC).", "optB88-vdW single point on a slab in our DFT code, with a search for lower electronic states, 2 runs (64 to 71 atoms): 32 to 76 s each on 16 vCPUs (AMD EPYC).", "RPBE single point on a slab in our DFT code, with a search for lower electronic states, 2 runs (64 to 71 atoms): 24 to 57 s each on 16 vCPUs (AMD EPYC).", "searches for saddles and their ends with a learned potential, and not DFT (71 atoms): 17 s on one shared H100.", "rev-vdW-DF2 force constants of an adsorbate by finite differences in our DFT code, 2 runs (71 atoms): 288 to 582 s each on 16 vCPUs (AMD EPYC)."]}